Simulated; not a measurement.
{"formula": "Y2GaAlC", "space_group": "P4/mmm", "property": "electric field gradients and quadrupole couplings", "method": {"name": "r²SCAN", "program": "dft", "known_error": "In our tests on 74 crystals, 83 quadrupole couplings of various elements lay typically 10% from the measured ones, and within 25% four times in five, though small ones can be far off."}, "notes": ["The gradients are for atoms at rest. Vzz is the tensor's principal value of largest size. A coupling is the size of eQVzz/h, for the isotope's tabulated quadrupole moment Q (Stone, IAEA, INDC(NDS)-0833, 2021)."], "caution": "Some of these results are doubtful; see the notes after them.", "structure": {"cell": {"a": 4.977, "c": 3.891}, "sites": [["Y", "2e", 0, 0.5, 0.5], ["Ga", "1a", 0, 0, 0], ["Al", "1c", 0.5, 0.5, 0], ["C", "1d", 0.5, 0.5, 0.5]], "relaxed_in": "r²SCAN", "starting_structure": "a calculated one from the Alexandria database"}, "values": {"sites": {"Y": {"Vzz_1e21_V_per_m2": -15.2, "asymmetry": 0.11}, "Ga": {"Vzz_1e21_V_per_m2": null}, "Al": {"Vzz_1e21_V_per_m2": -6.18, "asymmetry": 0.0, "Vzz_axis": "along c (towards a neighbouring C)", "isotope": "27Al", "quadrupole_coupling_size_MHz": 21.9, "highest_NQR_line_MHz": 6.57}, "C": {"Vzz_1e21_V_per_m2": 1.59, "asymmetry": 0.0}}}, "ground_state": {"method": "r²SCAN", "program": "dft", "energy_above_hull_meV_per_atom": 75, "magnetic_order": "none"}, "notes_on_the_results": {"notes": ["In 10²¹ V/m², Vzz comes out as +0.04 (asymmetry 0.00) at Ga. That isn't given as a value, since it changes much with the k-points.", "By Löwdin's projections, Al's p orbital along the axis of Vzz holds 0.63 electrons, and the two across it 0.65 each on average. These counts move charge from anions to cations, so they compare only between sites with like neighbours, and to about 0.03 electron. In our tests an imbalance of under 0.2 electron followed the gradient poorly.", "At Y and C, a coarser mesh of k-points may change the gradient by up to a quarter, or by 0.04 × 10²¹ V/m² where it is small."]}, "run_times": {"this_property": ["r²SCAN single point with electric field gradients, 2 runs (5 atoms): 9 s (1,936 k-points) and 21 s (4,032 k-points) on 4 vCPUs.", "r²SCAN single point (5 atoms, 882 k-points): 6 s on 4 vCPUs (AMD EPYC).", "Together these used 2.4 vCPU-minutes."]}}